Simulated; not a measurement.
{"material": "amorphous Ta₆₀Si₄₀ oxide", "family": "amorphous high-κ oxides", "design": {"base": "Ta", "second": "Si", "second_percent": 40, "third": null, "third_percent": 0, "fourth": null, "fourth_percent": 0, "nitrogen": 0}, "nominal_atomic_percent": {"O": 69.7, "Si": 12.12, "Ta": 18.18}, "method": "One cell of this glass, which learned potentials quenched from the melt and DFT then relaxed. One cell's values scatter about the glass's. Springs kept the hot anions from pairing. So fast a quench leaves more disorder than a real glass has, and the composition may really crystallise or unmix. VASP then calculated the cells in r²SCAN+rVV10 at one k-point, without spin. A cell counts as relaxed if no force is over 0.15 eV/Å. A learned potential proposes how the ions follow a strain or a field, and directions in which it slides are pinned. That can leave one cell's modulus a fifth too high. The moduli are Voigt's averages, an upper bound. Neighbours are counted within 1.32 times the cation's usual distance to its three nearest anions, and their means are over the cations. The mean bond length averages each kind of bond's median. The formation energy is from the elements' crystals and molecules, whose runs had their own cutoff and k-meshes, with no correction. The electrons' responses are plain r²SCAN's. The spectrum is of independent electrons on a finer mesh, with the empty bands raised by HSE06's shift. Tauc's line is fitted where α is 30,000 to 200,000 per cm, and no gap is given where it ends well below the cells' lowest transitions. The index is at 633 nm, from ε∞ in a finite field, with that spectrum's dispersion.", "check_against_measurements": {"summary": "Against measurements on dense films and bulk glasses of oxides and oxynitrides, this method's mean error, and its root-mean-square error in a change, were: density 1% low and 5% (45 cases); Young's modulus 18% low and 21% (29 cases); index 1% high and 3% (34 cases); dielectric constant κ 3% low and 37% (76 cases); Tauc gap 13% low and 23% (31 cases, and 1 with no value). Over amorphous materials of all sorts, they were 1% high and 2% for 50 bond lengths, and 1% high and 13% for 53 coordination numbers. No formation energy or thermal conductivity was compared.", "properties": {"density": {"bar": "met", "least_change_taken_as_resolved": "12%"}, "Young's modulus": {"bar": "missed, with an error in a change of 21% (23% among films), against a bar of 11% and 64% for predicting no change", "least_change_taken_as_resolved": "26%"}, "refractive index": {"bar": "missed, with an error in a change of 4.1% among films, against a bar of 3.5% and 19% for predicting no change", "least_change_taken_as_resolved": "7%"}, "dielectric constant κ": {"bar": "missed, with an error in a change of 37% (45% among films), against a bar of 15% and 90% for predicting no change", "least_change_taken_as_resolved": "57%"}, "Tauc gap": {"bar": "missed, with an error in a change of 23%, against a bar of 9% and 39% for predicting no change", "least_change_taken_as_resolved": "26%"}, "mean bond length": {"bar": "missed, with an error in a change of 2.7% among films, against a bar of 2% and 22% for predicting no change", "least_change_taken_as_resolved": "4%"}, "mean coordination number": {"bar": "missed, with an error in a change of 13% (15% among films), against a bar of 10% and 69% for predicting no change", "least_change_taken_as_resolved": "17%"}}}, "atoms_in_the_cell": {"O": 69, "Si": 12, "Ta": 18}, "density_g_per_cm3": 5.579, "youngs_modulus_gpa": 90.903, "mean_coordination": 4.933, "mean_bond_length_angstrom": 1.838, "formation_energy_ev_per_atom": -3.006, "static_dielectric_constant": 11.005, "refractive_index": 1.871, "tauc_gap_ev": 4.863, "bulk_modulus_gpa": 55.27, "shear_modulus_gpa": 37.077, "electronic_dielectric_constant": 3.384, "hse06_gap_between_levels_at_gamma_ev": 4.776, "failures": [], "structure_from_the_learned_potential": {"cubic_cell_side_angstrom": 11.244, "positions_angstrom": {"O": [[4.211, 7.225, 7.829], [8.785, 4.655, 10.523], [8.997, 7.707, 6.788], [6.734, 5.897, 0.895], [4.918, 7.868, 4.955], [7.767, 2.513, 0.562], [2.76, 3.495, 4.969], [1.357, 1.364, 9.684], [2.167, 5.585, 8.071], [1.753, 9.907, 10.07], [5.18, 1.269, 1.998], [7.064, 3.499, 8.799], [2.533, 5.647, 2.022], [0.386, 9.267, 1.458], [8.853, 9.453, 0.095], [2.054, 0.669, 5.26], [6.615, 5.93, 9.554], [7.576, 8.562, 1.952], [0.385, 3.571, 8.257], [4.306, 4.885, 6.585], [0.245, 5.65, 9.869], [3.227, 9.283, 1.217], [2.953, 8.906, 5.885], [5.434, 2.323, 10.504], [6.583, 8.184, 10.72], [1.691, 7.232, 0.15], [2.755, 6.255, 5.032], [4.115, 9.999, 8.561], [0.53, 8.804, 7.194], [2.067, 2.704, 2.657], [3.73, 1.685, 8.64], [11.006, 5.973, 7.256], [9.55, 10.51, 2.518], [9.736, 1.274, 4.233], [3.76, 0.203, 11.095], [4.837, 4.178, 1.234], [8.594, 5.383, 7.963], [0.166, 4.101, 0.884], [7.283, 0.994, 5.396], [5.421, 9.74, 2.923], [10.793, 10.953, 5.928], [0.962, 9.459, 4.26], [10.021, 1.919, 1.754], [3.148, 0.058, 2.834], [7.461, 8.759, 4.882], [4.748, 4.89, 4.0], [10.919, 8.147, 9.768], [8.47, 10.302, 6.764], [10.351, 7.092, 0.752], [9.068, 4.658, 2.116], [4.377, 4.59, 9.0], [2.729, 8.141, 3.233], [0.61, 0.33, 2.741], [6.535, 8.601, 7.338], [10.495, 11.135, 8.948], [5.212, 10.682, 6.199], [6.768, 3.523, 2.701], [9.216, 5.5, 5.386], [4.444, 6.814, 11.106], [4.985, 7.096, 2.417], [6.283, 10.477, 0.536], [9.748, 7.625, 3.245], [9.69, 1.816, 7.278], [11.231, 5.109, 3.526], [4.737, 1.547, 4.703], [10.05, 2.384, 10.301], [7.322, 6.31, 3.512], [1.751, 10.938, 7.741], [5.689, 2.0, 7.107]], "Si": [[3.766, 5.666, 7.917], [7.29, 9.228, 0.446], [6.087, 6.654, 10.882], [0.179, 6.979, 10.786], [10.261, 0.718, 2.792], [3.283, 7.758, 4.722], [0.638, 5.171, 8.365], [7.803, 4.857, 9.253], [9.455, 6.155, 6.871], [5.737, 0.954, 5.878], [7.887, 8.836, 6.465], [3.621, 4.859, 5.134]], "Ta": [[9.108, 0.682, 5.943], [9.78, 8.787, 1.664], [9.373, 5.832, 3.544], [0.357, 9.651, 8.901], [9.425, 3.416, 0.642], [6.288, 8.205, 3.507], [4.606, 10.788, 1.433], [3.251, 7.297, 1.247], [5.956, 2.675, 1.068], [5.953, 5.175, 2.553], [2.894, 0.198, 9.396], [2.971, 1.73, 4.13], [4.697, 9.025, 7.126], [10.972, 1.858, 8.872], [1.673, 9.967, 2.634], [1.222, 4.35, 2.329], [5.232, 2.918, 8.735], [1.194, 10.185, 6.047]]}}, "structure_relaxed_by_dft": {"cubic_cell_side_angstrom": 11.182, "positions_angstrom": {"O": [[4.219, 7.11, 7.659], [8.751, 4.711, 10.541], [8.986, 7.706, 6.784], [6.743, 5.939, 0.921], [4.892, 7.858, 4.947], [7.737, 2.561, 0.587], [2.529, 3.633, 4.523], [1.34, 1.351, 9.715], [2.16, 5.589, 8.154], [1.742, 9.819, 9.97], [4.998, 1.305, 2.053], [7.05, 3.509, 8.83], [2.585, 5.558, 2.073], [0.375, 9.186, 1.392], [8.82, 9.402, 0.058], [1.994, 0.714, 5.175], [6.615, 5.982, 9.513], [7.547, 8.545, 1.937], [0.458, 3.51, 8.156], [4.052, 4.646, 6.521], [0.186, 5.524, 9.851], [3.237, 9.209, 1.184], [2.921, 8.915, 5.827], [5.405, 2.22, 10.464], [6.445, 8.238, 10.708], [1.654, 7.121, 0.186], [2.71, 6.269, 5.037], [4.03, 9.934, 8.45], [0.541, 8.757, 7.137], [2.136, 2.509, 2.397], [3.679, 1.7, 8.531], [10.981, 5.935, 7.223], [9.495, 10.444, 2.51], [9.714, 1.328, 4.18], [3.746, 0.175, 10.994], [4.889, 4.192, 1.175], [8.584, 5.378, 7.967], [0.193, 4.115, 1.05], [7.219, 0.98, 5.236], [5.397, 9.675, 2.872], [10.659, 10.848, 5.814], [0.917, 9.35, 4.217], [9.99, 1.874, 1.682], [3.146, 11.136, 2.862], [7.438, 8.744, 4.878], [4.759, 4.919, 4.016], [10.856, 8.036, 9.71], [8.389, 10.309, 6.773], [10.244, 7.009, 0.766], [8.992, 4.601, 2.188], [4.432, 4.562, 8.93], [2.71, 8.083, 3.19], [0.63, 0.306, 2.715], [6.511, 8.553, 7.329], [10.393, 11.069, 8.948], [5.182, 10.607, 6.097], [6.69, 3.446, 2.76], [9.13, 5.461, 5.408], [4.411, 6.737, 11.028], [4.964, 7.053, 2.412], [6.319, 10.565, 0.566], [9.719, 7.594, 3.268], [9.633, 1.83, 7.22], [0.026, 5.052, 3.605], [4.652, 1.653, 4.762], [10.001, 2.462, 10.204], [7.29, 6.314, 3.526], [1.634, 10.985, 7.669], [5.783, 1.891, 7.136]], "Si": [[3.73, 5.572, 7.845], [7.258, 9.258, 0.445], [6.058, 6.668, 10.847], [0.148, 6.869, 10.75], [10.22, 0.709, 2.758], [3.256, 7.749, 4.691], [0.639, 5.109, 8.344], [7.784, 4.877, 9.258], [9.427, 6.146, 6.864], [5.711, 0.945, 5.827], [7.862, 8.824, 6.463], [3.511, 4.842, 5.015]], "Ta": [[9.032, 0.719, 5.873], [9.711, 8.712, 1.656], [9.411, 5.782, 3.578], [0.307, 9.57, 8.85], [9.435, 3.438, 0.666], [6.29, 8.157, 3.497], [4.588, 10.731, 1.411], [3.239, 7.215, 1.246], [5.927, 2.638, 1.088], [5.986, 5.152, 2.565], [2.849, 0.207, 9.314], [2.957, 1.656, 3.962], [4.677, 8.951, 7.043], [10.918, 1.829, 8.813], [1.644, 9.856, 2.59], [1.337, 4.235, 2.471], [5.243, 2.856, 8.705], [1.156, 10.154, 5.977]]}}, "run_times": ["melt and quench on the learned potential PET-MAD-S 1.6 (with VASP's single points, to correct its pressure), 6 runs (99 atoms): 3,729 to 8,438 s each on 4 vCPUs (AMD EPYC, Intel Xeon).", "r²SCAN+rVV10 relaxation in VASP, 6 runs (99 atoms): 562 to 2,237 s each on 16 vCPUs (AMD EPYC, Intel Xeon).", "r²SCAN response to a field in VASP, 4 runs (99 atoms): 1,339 to 2,831 s each on 16 vCPUs (AMD EPYC, Intel Xeon).", "r²SCAN+rVV10 force constants in VASP, 4 runs (99 atoms): 533 to 773 s each on 16 vCPUs (AMD EPYC, Intel Xeon).", "r²SCAN+rVV10 elastic constants in VASP, 6 runs (99 atoms): 892 to 1,198 s each on 16 vCPUs (AMD EPYC, Intel Xeon).", "HSE06 levels in VASP, 4 runs (99 atoms): 165 to 255 s each on 16 vCPUs (AMD EPYC).", "r²SCAN optical spectrum in VASP, 4 runs (99 atoms): 535 to 929 s each on 16 vCPUs (AMD EPYC, Intel Xeon).", "r²SCAN response to a field in VASP (again, by damped steps, as the Born charges had missed their sum rule), 3 runs (99 atoms): 1,519 to 4,084 s each on 16 vCPUs (AMD EPYC, Intel Xeon)."]}